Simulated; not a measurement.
{"formula": "SrTa2V2O11", "space_group": "Cm", "property": "electronic permittivity and Born charges", "method": {"name": "HSE06 perturbation theory, with the ions held, on the structure from r²SCAN", "program": "dft", "known_error": "In our tests of HSE06 on 19 crystals without moments, the electronic permittivity was typically 2% from the measured one, and at worst 35% too low."}, "notes": ["Those differ slightly, which adds to the error of any difference between the runs, and can by itself fail a check.", "The indices and the reflectance, at normal incidence, hold well below the gap and above the vibrations, and the polarisability is by Clausius and Mossotti's relation. A single permittivity is a mean over directions, and the single index and the reflectance follow from the mean electronic permittivity. The principal indices are listed lowest first, and the birefringence is their spread.", "Tensors have x along a and y in the plane of a and b, and a Born tensor is that of the atom at its site's listed position, with a row for each direction of the field. An element's sites are numbered in the structure's order.", "The values leave out spin–orbit coupling.", "The remaining notes are on the crystal's structure and ground state.", "In our tests on thirteen oxides of pentavalent V, the gap in r²SCAN was from 13% narrower than the measured one to 30% wider, and more often wider."], "caution": "Some of these results are doubtful; see the notes after them.", "values": {"electronic_permittivity": 3.9, "refractive_index": 1.98, "principal_refractive_indices": [1.9, 2.011, 2.014], "birefringence": 0.114, "reflectance_below_the_gap": 0.108, "electronic_polarisability_Å3_per_formula_unit": 27.9, "electronic_permittivity_tensor": [[4.04, 0, 0.01], [0, 4.05, 0], [0.01, 0, 3.61]], "born_charges_e": [{"site": "Sr", "mean": 2.62, "tensor": [[2.59, 0, -0.01], [0, 2.5, 0], [0.15, 0, 2.78]]}, {"site": "Ta1", "mean": 8.22, "tensor": [[8.68, 0, 0.98], [0, 8.76, 0], [-0.72, 0, 7.21]]}, {"site": "Ta2", "mean": 8.24, "tensor": [[8.69, 0, -0.83], [0, 8.82, 0], [0.81, 0, 7.21]]}, {"site": "V1", "mean": 4.43, "tensor": [[4.84, 0, -0.09], [0, 4.7, 0], [0.07, 0, 3.75]]}, {"site": "V2", "mean": 4.41, "tensor": [[4.68, 0, 0.15], [0, 4.83, 0], [-0.13, 0, 3.73]]}, {"site": "O1", "mean": -2.55, "tensor": [[-4.77, 0, 1.88], [0, -0.95, 0], [1.7, 0, -1.93]]}, {"site": "O2", "mean": -1.55, "tensor": [[-1.14, 0, -0.44], [0, -0.72, 0], [-0.67, 0, -2.79]]}, {"site": "O3", "mean": -1.52, "tensor": [[-0.81, 0, 0.37], [0, -0.96, 0], [0.53, 0, -2.78]]}, {"site": "O4", "mean": -2.61, "tensor": [[-4.79, 0, 1.49], [0, -1.0, 0], [0.98, 0, -2.02]]}, {"site": "O5", "mean": -3.04, "tensor": [[-5.46, 0, 2.54], [0, -1.25, 0], [2.04, 0, -2.41]]}, {"site": "O6", "mean": -3.08, "tensor": [[-2.34, -1.86, -1.29], [-1.88, -4.52, -2.27], [-1.02, -1.8, -2.38]]}, {"site": "O7", "mean": -2.63, "tensor": [[-1.98, -1.75, -0.8], [-1.64, -3.89, -1.45], [-0.44, -1.15, -2.02]]}, {"site": "O8", "mean": -2.62, "tensor": [[-1.93, 1.63, -0.92], [1.74, -3.94, 1.63], [-0.92, 1.28, -1.98]]}]}, "structure": {"cell": {"a": 9.527, "b": 5.549, "c": 9.514, "beta": 109.22}, "sites": [["Sr", "2a", 0, 0, 0], ["Ta", "2a", 0.0859, 0, 0.3893], ["Ta", "2a", 0.8267, 0, 0.6119], ["V", "2a", 0.3656, 0, 0.1852], ["V", "2a", 0.5732, 0, 0.8155], ["O", "2a", 0.2314, 0, 0.2703], ["O", "2a", 0.2725, 0, 1.0067], ["O", "2a", 0.5995, 0, -0.0059], ["O", "2a", 0.746, 0, 0.7883], ["O", "2a", 0.9286, 0, 0.4703], ["O", "4b", 0.1931, 0.2504, 0.5156], ["O", "4b", 0.4743, 0.2596, 0.2268], ["O", "4b", 0.4739, 0.2594, 0.7453]], "relaxed_in": "r²SCAN", "starting_structure": "a calculated one from the Open Quantum Materials Database"}, "ground_state": {"method": "r²SCAN", "program": "dft", "energy_above_hull_meV_per_atom": 0, "magnetic_order": "none"}, "notes_on_the_results": {"notes": ["The field's k-mesh was a little too coarse. So HSE06's response is corrected by two thirds of the change that r²SCAN shows from that mesh to a converged one, since HSE06's electronic permittivity changed by about that share in our tests. Uncorrected, the mean electronic permittivity is 3.86.", "The structure's stability wasn't tested in HSE06. In r²SCAN a vibration at Γ is imaginary, at 39i cm⁻¹."]}, "run_times": {"this_property": ["HSE06 single point (16 atoms, 15 k-points): 19 s on 16 vCPUs (AMD EPYC).", "HSE06 DFPT permittivity and Born charges with their ground state (16 atoms, 15 k-points): 9.1 min on 16 vCPUs (AMD EPYC).", "r²SCAN DFPT permittivity and Born charges with their ground state (16 atoms, 15 k-points): 47 s on 16 vCPUs (AMD EPYC).", "r²SCAN DFPT permittivity and Born charges with their ground state (16 atoms, 32 k-points, further k-points of its own for the field's response): 13 s on 16 vCPUs (AMD EPYC).", "Together these used 2.8 vCPU-hours."]}}